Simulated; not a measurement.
{"material": "amorphous Si₉₃Al₇ oxynitride with 61% N", "nominal_atomic_percent": {"Al": 2.79, "N": 36.66, "O": 23.44, "Si": 37.11}, "how_its_cells_were_made": "The learned potential PET-MAD-S 1.6 cooled 6 melts of about 101 atoms (starting temperature 4000 to 4400 K) at 88 to 96 K/ps, with its pressure corrected to DFT's, to 45% of their starting temperature, and then to 300 K in a few ps. VASP, in r²SCAN+rVV10 without spin, then relaxed each glass's atoms and volume at 0 K. Springs kept the hot anions from pairing. So fast a quench leaves more disorder than a real glass has, and the composition may really crystallise or unmix.", "cell": "Number 6 of 6. One cell's values scatter about the glass's.", "atoms_in_the_cell": {"Al": 3, "N": 37, "O": 25, "Si": 38}, "structure": {"method": "A learned potential's quench, last relaxed in r²SCAN+rVV10 by our DFT code.", "cubic_cell_side_angstrom": 10.765, "positions_angstrom": {"Al": [[10.76, 9.35, 0.46], [6.99, 7.18, 4.3], [10.16, 3.86, 7.96]], "N": [[4.71, 5.62, 9.82], [7.18, 8.4, 2.99], [6.8, 7.97, 5.95], [2.96, 1.54, 2.54], [6.19, 5.38, 7.12], [2.01, 1.5, 9.36], [2.75, 7.45, 9.38], [9.52, 9.97, 1.96], [0.12, 9.01, 9.36], [1.73, 10.16, 3.94], [5.71, 0.57, 9.78], [2.54, 6.29, 0.9], [8.38, 3.7, 7.73], [2.17, 5.83, 5.57], [10.51, 0.71, 8.07], [10.53, 3.1, 9.6], [10.38, 1.18, 5.19], [6.46, 9.66, 0.63], [0.65, 3.27, 6.68], [2.2, 4.47, 9.54], [9.13, 9.6, 6.76], [0.76, 5.75, 3.01], [4.35, 0.74, 4.93], [3.68, 5.51, 3.2], [6.31, 5.54, 3.9], [2.01, 0.56, 6.53], [8.1, 9.63, 9.18], [4.15, 7.27, 7.11], [5.79, 8.17, 8.7], [1.65, 3.34, 0.85], [8.15, 10.2, 4.59], [6.88, 7.3, 0.38], [0.49, 1.49, 2.45], [3.02, 9.68, 8.5], [4.25, 1.49, 7.73], [6.07, 3.22, 8.85], [6.53, 0.03, 6.99]], "O": [[0.19, 5.45, 7.87], [8.74, 6.26, 3.75], [5.68, 4.94, 1.42], [1.43, 7.92, 7.12], [10.75, 5.53, 0.3], [10.41, 5.61, 5.42], [7.1, 5.36, 9.66], [10.47, 0.56, 0.05], [1.88, 3.58, 3.79], [8.08, 4.07, 5.18], [5.06, 3.06, 3.31], [8.69, 1.7, 1.87], [8.03, 1.42, 9.04], [8.01, 3.99, 2.45], [10.71, 8.08, 4.02], [0.3, 7.84, 1.49], [4.14, 2.56, 10.44], [3.17, 8.86, 5.49], [4.77, 7.75, 1.93], [6.16, 2.65, 6.13], [6.43, 2.06, 1.02], [1.44, 9.85, 1.58], [5.21, 0.42, 2.27], [8.22, 3.45, 10.66], [2.47, 7.82, 3.07]], "Si": [[1.16, 8.75, 3.03], [5.15, 4.69, 2.99], [9.53, 10.65, 5.48], [4.05, 8.27, 8.55], [10.38, 6.45, 4.07], [7.04, 0.19, 8.69], [0.28, 1.48, 9.47], [0.55, 1.56, 6.52], [1.62, 8.53, 8.65], [5.32, 1.25, 6.36], [9.97, 0.84, 1.64], [6.9, 8.62, 9.98], [1.69, 2.72, 2.42], [0.9, 6.32, 1.39], [5.0, 1.99, 9.18], [9.71, 9.91, 8.37], [7.45, 9.54, 6.16], [7.18, 3.93, 6.55], [0.81, 5.0, 6.44], [5.84, 7.13, 7.13], [7.78, 2.87, 1.3], [7.82, 4.82, 3.8], [5.82, 4.89, 8.72], [2.82, 0.58, 8.06], [3.45, 6.88, 2.2], [2.72, 7.43, 6.21], [6.25, 8.3, 1.6], [5.92, 0.51, 0.76], [1.76, 0.37, 2.6], [2.61, 2.9, 10.22], [2.17, 5.18, 3.95], [7.77, 3.02, 9.14], [8.34, 9.57, 3.06], [4.48, 1.49, 3.31], [6.1, 5.83, 0.11], [0.69, 4.22, 10.43], [3.03, 5.9, 10.03], [2.8, 10.44, 5.26]]}}, "density": {"method": "The volume that VASP's r²SCAN+rVV10 gave after the learned potential's quench.", "known_error": "It was 4% from the measured density (root mean square) in 45 oxide glasses and dense films.", "g_per_cm3": 2.75}, "thermal_conductivity": {"method": "Calculated by the harmonic theory of Allen and Feldman, in r²SCAN+rVV10 without spin, by our plane-wave PAW DFT code. That relaxed the cell's atoms again at its volume, to 0.003 eV/Å, and found its force constants by perturbation theory, at 500 eV and Γ. They were interpolated to 4×4×4 wavevectors, with the long-ranged forces of the Born charges. A mode's diffusivity sums its couplings to the others by the heat flux, and we gave that sum's delta function a Gaussian's standard deviation of 1.7 meV, which is four spacings of the lower half of the modes. The modes have Bose–Einstein statistics, and the structure is frozen at every temperature. Anharmonicity, the long free paths of sound waves, any electrons' heat and a film's interfaces are left out.", "known_error": "It usually reads low, and it failed its check on films. For about 55 bulk oxide glasses at room temperature, it gave a median 0.8 of the measured value, and 0.65 to 1.1 for eight in ten. About a quarter of those were measured as diffusivities, which we multiplied by our own heat capacities. For 19 oxide and nitride films the median was 0.8 too, but that range was 0.5 to 1.6, and it predicted the changes between one laboratory's films no better than assuming none. In–Zn and In–Ga–Zn oxides read 0.45 to 0.75, and no oxide of Hf or Zr could be checked. Other temperatures are nearly unchecked, and the cold values can be much lower still, as Si₃N₄'s was at 100 K.", "cautions": ["Some of these results are doubtful; see the notes after them."], "at_300_k_w_per_m_k": 1.18, "along_x_y_and_z_at_300_k_w_per_m_k": [1.06, 1.3, 1.19], "by_temperature_w_per_m_k": {"100 K": 0.451, "150 K": 0.713, "200 K": 0.916, "250 K": 1.07, "300 K": 1.18, "400 K": 1.34, "500 K": 1.44, "600 K": 1.51}, "notes_on_the_results": {"cautions": ["In this cell, halving or doubling the Gaussian changes the value at 100 K by 11%."]}}, "dielectric_response": {"method": "Perturbation theory in r²SCAN+rVV10 by our DFT code, on a shifted 2×2×2 mesh, with the ions' part from the harmonic modes at Γ. One soft mode can dominate that part in a cell.", "known_error": "These weren't themselves checked against measurements. In 356 oxide cells both constants were a median 2% above those of a method in VASP, whose static constant erred by about 25% against measured oxides. That one was 1.6 to 1.8 times too high for five of nine films with much La or Zr, and only 0.4 to 0.6 of the four highest measured constants, those of Nb₂O₅, SrTa₂O₆, LaLuO₃ and a bismuth borate.", "electronic_dielectric_constant": 3.29, "static_dielectric_constant": 6.54, "mean_born_charges_e": {"Al": 2.73, "N": -2.25, "O": -1.89, "Si": 3.22}}, "run_times": ["r²SCAN+rVV10 relaxation, perturbation theory with a field and Allen–Feldman sums in our DFT code (103 atoms): 393 s on 16 vCPUs (AMD EPYC)."]}